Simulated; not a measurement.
{"formula": "Na2BaSnS4", "space_group": "I-42m", "property": "Bader charges", "method": {"name": "r²SCAN+rVV10, with Bader's analysis of the density", "program": "our DFT code", "known_error": "In our tests on over 100 crystals, our DFT code's and VASP's mean charges of an element differed by 0.01 e in the median, and by about 0.3 e at most, in perchlorates, where our DFT code's match a calculation with all the electrons."}, "notes": ["A Bader charge is not an oxidation state: in a salt it's usually smaller, and in an alloy it also counts how the atoms share the space.", "Our own script averages the atoms' charges, and gives any maximum of the density on a bond between two like atoms of a non-metal or metalloid to those atoms.", "The values leave out spin–orbit coupling.", "The remaining notes are on the crystal's structure and ground state.", "The gap in r²SCAN+rVV10 is typically 20 to 30% too narrow, by our tests."], "caution": "The crystal's structure or ground state is in some doubt; see the notes after the results.", "values": {"mean_charges_e": {"Na": 0.84, "Ba": 1.53, "Sn": 1.6, "S": -1.2}, "mean_basin_volumes_Å3": {"Na": 10.1, "Ba": 28.2, "Sn": 17.5, "S": 35.8}}, "structure": {"cell": {"a": 7.229, "c": 7.995}, "sites": [["Na", "4d", 0, 0.5, 0.25], ["Ba", "2a", 0, 0, 0], ["Sn", "2b", 0, 0, 0.5], ["S", "8i", 0.1947, 0.1947, 0.3325]], "relaxed_in": "r²SCAN+rVV10", "starting_structure": "a calculated one, made by putting other elements into a structure from the Materials Project or the Crystallography Open Database and relaxing it with the learned potential PET-OMat"}, "ground_state": {"method": "r²SCAN+rVV10", "program": "our DFT code", "energy_above_hull_meV_per_atom": 13, "magnetic_order": "none"}, "notes_on_the_results": {"notes": ["The remaining notes are on the crystal's structure and ground state.", "The crystal lies 13 meV per atom above another structure of this formula, one from our own calculations in space group I-42d."]}, "run_times": {"this_property": ["Our DFT code, r²SCAN+rVV10 single point with Bader charges (8 atoms, 192 k-points): 25 s on 4 vCPUs (Intel Xeon)."]}}